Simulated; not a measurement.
{"formula": "GdIrCu", "space_group": "Imma", "property": "Mössbauer parameters", "of": {"nucleus": "193Ir"}, "method": {"name": "r²SCAN", "program": "dft", "known_error": "These runs use the DFT code's usual PAW data, as the ground state did."}, "notes": ["The hyperfine field rests on the calculated magnetic order, leaves out its orbital and dipolar parts, which can be as large, and isn't given as a value. It has hardly been tested at this nucleus, and may be several times off.", "Spin–orbit coupling is left out, which can move the gradients at and beside Gd and Ir. In our tests it moved some heavy elements' by next to nothing, and Bi's in Bi₂Se₃ by over half.", "The gradients are those of the magnetic state, whose order, uneven filling of the orbitals or slight distortion can give a site a gradient or an asymmetry that the structure's symmetry forbids.", "The remaining notes are on the crystal's structure and ground state.", "r²SCAN can choose the wrong magnetic order in a metal."], "caution": "The crystal's structure or ground state is in some doubt; see the notes after the results.", "structure": {"cell": {"a": 4.963, "b": 5.546, "c": 7.491}, "sites": [["Gd", "4e", 0, 0.25, 0.6243], ["Ir", "4a", 0, 0, 0], ["Cu", "4c", 0.25, 0.25, 0.25]], "relaxed_in": "r²SCAN", "starting_structure": "a calculated one, made by putting other elements into a structure from the Materials Project or the Crystallography Open Database and relaxing it with the learned potential PET-OMat"}, "values": {"sites": {"Ir": {"isomer_shift_mm_per_s": 0.97, "quadrupole_splitting_mm_per_s": -5.07, "Vzz_1e21_V_per_m2": -31.4, "asymmetry": 0.55, "Vzz_axis": "at 47° to its shortest bond (to Cu)", "contact_hyperfine_field_T": null}}}, "ground_state": {"method": "r²SCAN", "program": "dft", "energy_above_hull_meV_per_atom": 0, "magnetic_order": "ferromagnetic", "kind_of_order_is_decided_in_this_method": false}, "notes_on_the_results": {"notes": ["The parameters are for atoms at rest. Velocities are for the γ ray of 73 keV. The splitting has the sign of eQVzz, for the ground level's tabulated quadrupole moment Q of +751 mb (Stone, IAEA, INDC(NDS)-0833, 2021).", "At Ir the calculation gives a contact hyperfine field of −44.1 T, counted as positive along the crystal's net spin moment.", "By Löwdin's projections in the DFT code, Ir's d orbitals hold 8.13 electrons, and dxy + dx²−y² − (dxz + dyz)/2 − dz² is +0.12, with z along the axis of Vzz. These counts move charge from anions to cations, so they compare only between sites with like neighbours, and to about 0.03 electron. A positive imbalance makes Vzz more positive, but uneven p orbitals, which aren't counted, often outweigh it.", "The isomer shift is against Ir metal, from the density at the nucleus by a straight line that is fitted to the measured shifts of 7 sites. So few sites make the known error itself unsure, and five of them are complex ions, which we calculated in salts of our own choice.", "The remaining notes are on the crystal's structure and ground state.", "The magnetic order is undecided, since the lowest states are too close to rank with confidence."]}, "run_times": {"this_property": ["r²SCAN single point with electric field gradients (6 atoms, 3,888 k-points, spin-polarised): 3.8 min on 16 vCPUs (Intel Xeon).", "r²SCAN single point with electric field gradients on a coarser k-mesh as a check (6 atoms, 1,728 k-points, spin-polarised): 2.5 min on 4 vCPUs (Intel Xeon).", "r²SCAN single point (6 atoms, 1,008 k-points, spin-polarised): 78 s on 16 vCPUs (Intel Xeon).", "Together these used 92 vCPU-minutes."]}}